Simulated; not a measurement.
{"step": "Ru(cyclo[C(CHCH3)CHCHCHCHCH])* → Ru* + cyclo[C(CHCH3)CHCHCHCHCH]*", "face": "Ru(0001)", "about": "Part of a network of reactions for the thermal atomic layer deposition of Ru on itself. The slab was cut from the crystal at rev-vdW-DF2's lattice (a = 2.711, c = 4.276 Å), and is 6.4 Å thick, with its lowest 50% of atoms held. In rev-vdW-DF2's tests of this slab with Cl, CO and an adatom, a finer k-mesh than the energies' moved an energy of adsorption by up to 0.01 eV (0.5%), a wider cell (where the site was the same) by 0.01 eV (0.6%), and more held layers by 0.07 eV (3.3%), where the percentages are of those energies' mean size.", "method": "Plane-wave PAW DFT in our DFT code. rev-vdW-DF2 made the structures and vibrations, from starts that learned potentials proposed, and r²SCAN+rVV10, optB88-vdW and RPBE are single points on those structures. optB88-vdW is close kin to rev-vdW-DF2, so their agreement shows little, and RPBE has no dispersion, so it binds large fragments too weakly. A star marks what is adsorbed. Each fragment is alone in its cell on a clean face, where a film that grows is crowded and rough. Energies are electronic, with no zero-point energy unless they say so. The slab is Ru64, with its lowest 32 atoms held, in a cell of 1.02 nm² by 25 Å, with a dipole correction. Its k-mesh is 2×2 shifted for structures and 3×3 shifted for energies, which are extrapolated from a Gaussian smearing of 0.2 eV. Each energy had a search for lower electronic states. rev-vdW-DF2's also tested for a magnet, and the other methods have spin only where it found one. Wavenumbers are with the slab held still, so by the reduced mass the stretch of a bond to one of its atoms is too low, by up to about half where that atom is much the lighter. Reactants and products are each at their lowest found, and apart, from runs that aren't among those timed here. Atoms count as bonded within 1.22 times the sum of their covalent radii plus 0.1 Å, and hollows of different stacking aren't told apart.", "search": "The learned potential PET-MAD began 32 scans, and refined the lowest, which it also tried at 24 other places. Another learned potential climbed from 32 copies of the lowest tops. DFT tried 3 of the lowest paths, and a lower one may exist. Moves between sites and conformers are taken to be faster than the step. One calculator jumped between all these structures, which is the likely cause of any warning on its trajectory's energy.", "known_errors": ["Against 15 barriers of small molecules on Ru, Rh, Ir and NiAl, derived from measurements (three are those of functionals that match molecular beams, one of them RPBE), the mean absolute error was 0.41 eV (46% of the mean size) in rev-vdW-DF2, 0.50 (55%) in r²SCAN+rVV10, 0.35 (39%) in optB88-vdW and 0.16 (18%) in RPBE. On average rev-vdW-DF2 put the 7 from the gas 0.56 eV (77%) too low, the 5 splittings on the surface 0.29 eV (31%) too low and the 3 recombinations 0.28 eV (22%) too high. In rev-vdW-DF2, 29 differences between them of over 0.2 eV (0.87 on average) were 58% off, and 86% had the right sign. So rev-vdW-DF2 missed our pass mark (0.2 eV and 25%, with differences under 50% off and 85% right in sign). RPBE met it. Trends between faces are barely tested. No measured case had a halogen, a precursor or a large ligand, or was on Mo or a silicide.", "In all 26 whole reactions that were checked against tabulated enthalpies (of metal halides, carbonyls and RuO₄), all four methods put the way from the gaseous precursor to the film too far uphill, by a mean 1.6 to 1.9 eV a molecule (47% to 57% of the mean size). Their spread doesn't show this error, and how it's shared among the steps is unknown.", "A random 162 steps were searched again on PET-MAD alone, about three times as hard and from another seed. In rev-vdW-DF2 its top was over 0.1 eV lower (about 14% of a typical barrier) in 24, and that much higher in 11. Only 10 of the lower ones were converged saddles that lead to the products, and those were at most 0.5 eV lower.", "As a test of the program alone, VASP made r²SCAN+rVV10 single points on the same structures for 1099 steps of smaller fragments without spin. Its barriers differed from our DFT code's by a mean 0.004 eV (0.6% of their mean size), and by at most 0.03."], "outcome": "The top is a saddle that was converged on DFT's forces, with a negative curvature along its mode. DFT relaxations from its two sides gave the structures before and after it. Those could stop at 0.05 eV/Å, so either may be a shelf and no true minimum.", "top_above_the_reactants_eV": {"rev-vdW-DF2": 0.36, "r²SCAN+rVV10": 0.42, "optB88-vdW": 0.36, "RPBE": 0.44, "range": "0.08 eV, 20% of their mean size (0.06 eV without RPBE)"}, "reaction_energy_eV": {"rev-vdW-DF2": -0.45, "r²SCAN+rVV10": -0.46, "optB88-vdW": -0.46, "RPBE": -0.41, "range": "0.05 eV, 11% of their mean size (0.01 eV without RPBE)", "signs": "agree"}, "rates": {"about": "By transition-state theory, at kT/h over the highest in free energy of the top and the two sides, with no tunnelling, diffusion or count of equivalent paths. Where two fragments meet, a constant is per site, and is to be multiplied by both coverages. The adsorbate's atoms vibrate harmonically on a rigid slab, with imaginary modes and those under 50 cm⁻¹ raised to that, which understates the entropy of what is loosely bound.", "°C": [200, 300, 400], "forward": {"rev-vdW-DF2_zero_point_change_to_the_top_eV": -0.02, "rev-vdW-DF2_prefactor_over_the_top_at_300_°C_per_s": "2.2e+12", "log10_rate_constant_per_s": {"rev-vdW-DF2": [8.7, 9.3, 9.8], "r²SCAN+rVV10": [8.1, 8.8, 9.4], "optB88-vdW": [8.7, 9.3, 9.8], "RPBE": [7.9, 8.7, 9.2], "range": [0.8, 0.6, 0.6], "range_without_RPBE": [0.6, 0.5, 0.4]}}, "backward": {"rev-vdW-DF2_zero_point_change_to_the_top_eV": -0.05, "rev-vdW-DF2_prefactor_over_the_top_at_300_°C_per_s": "4.4e+12", "log10_rate_constant_per_s": {"rev-vdW-DF2": [4.6, 6.0, 7.0], "r²SCAN+rVV10": [3.8, 5.4, 6.5], "optB88-vdW": [4.4, 5.9, 6.9], "RPBE": [4.2, 5.7, 6.7], "range": [0.8, 0.6, 0.5], "range_without_RPBE": [0.8, 0.6, 0.5]}}}, "in_rev-vdW-DF2": {"apart": {"Ru(cyclo[C(CHCH3)CHCHCHCHCH])*": "Ru to 3 Ru; C to 1 Ru (×5)", "Ru*": "Ru to 3 Ru", "cyclo[C(CHCH3)CHCHCHCHCH]*": "C to 1 Ru (×6)"}, "along_the_path": {"before": {"eV_against_the_top_on_the_structures_mesh": -0.06, "parting_Ru1–C6_Å": 2.1, "bonded": "Ru to 4 Ru; C to 1 Ru (×5)"}, "top": {"eV_against_the_top_on_the_structures_mesh": 0.0, "parting_Ru1–C6_Å": 2.18, "bonded": "Ru to 4 Ru; C to 1 Ru (×5)"}, "after": {"eV_against_the_top_on_the_structures_mesh": -0.47, "parting_Ru1–C6_Å": 3.46, "bonded": "Ru to 3 Ru; C to 1 Ru (×5)"}}, "at_the_top": {"bonds_to_the_slab_Å": {"Ru1–Ru(s)": [2.32, 2.35, 2.77, 3.05], "C6–Ru(s)": [2.46], "C9–Ru(s)": [2.18], "C11–Ru(s)": [2.42], "C13–Ru(s)": [2.17], "C17–Ru(s)": [2.16]}, "own_bonds_Å": {"Ru1–C6": 2.18, "C2–C6": 1.52, "Ru1–H7": 1.98, "C6–H7": 1.16, "C6–C8": 1.47, "C8–C9": 1.46, "C9–C11": 1.44, "C11–C13": 1.45, "C13–C15": 1.44, "C8–C17": 1.46, "C15–C17": 1.44}, "bader_charge_e": -0.5, "bader_charges_e": {"Ru1": 0.05, "C2": 0.02, "C6": -0.2, "C8": -0.06, "C9": -0.11, "C11": -0.11, "C13": -0.1, "C15": -0.11, "C17": -0.12}, "work_function_eV": {"clean": 5.3, "with_it": 4.04}, "d_band_centre_of_the_bonded_atoms_when_clean_eV": -1.46, "largest_move_of_a_slab_atom_Å": 0.19, "wavenumbers_cm-1": "73i 60 88 92 131 188 199 203 241 253 264 274 378 424 476 495 532 556 634 708 751 773 783 845 859 905 920 950 967 972 1034 1079 1110 1114 1117 1249 1262 1320 1336 1351 1377 1394 1416 1420 1431 2328 2898 2959 2985 2987 2994 3036 3056 3076", "structure_Å": "Ru1 0.00 0.00 1.80; C2 1.00 -2.63 3.28; H3 1.79 -1.88 3.40; H4 1.44 -3.46 2.69; H5 0.74 -3.02 4.28; C6 -0.21 -2.03 2.59; H7 -0.63 -1.18 3.27; C8 -1.35 -2.88 2.25; C9 -1.24 -4.34 2.22; H10 -0.34 -4.80 2.62; C11 -2.43 -5.14 2.13; H12 -2.34 -6.20 2.41; C13 -3.76 -4.56 2.17; H14 -4.58 -5.14 2.60; C15 -3.85 -3.13 2.13; H16 -4.81 -2.66 2.40; C17 -2.68 -2.29 2.18; H18 -2.80 -1.28 2.58; Ru(s) 1.55 0.11 0.04; Ru(s) -0.01 2.49 0.03; Ru(s) 0.03 -2.22 0.15; Ru(s) -1.48 0.14 0.03; Ru(s) -1.31 -4.59 0.06; Ru(s) -4.08 -4.58 0.02; Ru(s) -2.73 -2.19 0.03"}}, "doubts": ["Some of these results are doubtful; see the notes after them."], "notes_on_the_results": {"doubts": ["Ru(cyclo[C(CHCH3)CHCHCHCHCH])* has a ring that lies on the slab, and holds its Ru by only one carbon, so it's well on the way to splitting."]}, "run_times": ["a search for a fragment's poses with the learned potential PET-MAD (82 atoms): 687 s on 16 vCPUs (AMD EPYC).", "a search for a step's saddles with the learned potential PET-MAD (82 atoms): 547 s on 16 vCPUs (AMD EPYC).", "rev-vdW-DF2 search for a saddle and its ends in our DFT code, with the learned potential PET-MAD choosing the steps, 2 runs (82 atoms): 427 to 604 s each on 16 vCPUs (AMD EPYC).", "rev-vdW-DF2 relaxation of a slab in our DFT code (64 atoms): 29 s on 16 vCPUs (AMD EPYC).", "rev-vdW-DF2 single point on a slab in our DFT code, with a search for lower electronic states, 3 runs (64 to 82 atoms): 18 to 420 s each on 16 vCPUs (AMD EPYC).", "r²SCAN+rVV10 single point on a slab in our DFT code, with a search for lower electronic states, 2 runs (64 to 82 atoms): 115 to 141 s each on 16 vCPUs (AMD EPYC).", "optB88-vdW single point on a slab in our DFT code, with a search for lower electronic states, 2 runs (64 to 82 atoms): 35 to 42 s each on 16 vCPUs (AMD EPYC).", "RPBE single point on a slab in our DFT code, with a search for lower electronic states, 2 runs (64 to 82 atoms): 31 to 42 s each on 16 vCPUs (AMD EPYC).", "searches for saddles and their ends with a learned potential, and not DFT (82 atoms): 21 s on one shared H100.", "rev-vdW-DF2 force constants of an adsorbate by finite differences in our DFT code, 3 runs (82 atoms): 490 to 519 s each on 16 vCPUs (AMD EPYC)."]}